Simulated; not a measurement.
{"formula": "C13H13N3O6", "space_group": "P-1", "property": "electric field gradients and quadrupole couplings", "method": {"name": "r²SCAN+rVV10", "program": "dft", "known_error": "In our tests on 74 crystals, 83 quadrupole couplings of various elements lay typically 10% from the measured ones, and within 25% four times in five, though small ones can be far off."}, "notes": ["The gradients are for atoms at rest. Vzz is the tensor's principal value of largest size. A coupling is the size of eQVzz/h, for the isotope's tabulated quadrupole moment Q (Stone, IAEA, INDC(NDS)-0833, 2021). A site's number counts its element's sites in the structure's order.", "Our tests had no ²H, and no ¹⁴N in a molecule. Where water or a CH₃, NH₃ or NH₄ group turns, a measured coupling is an average, and can be far smaller.", "The remaining notes are on the crystal's structure and ground state.", "In a crystal of molecules, the gap in r²SCAN+rVV10 was typically 35 to 45% narrower than by G₀W₀ in our tests."], "caution": "Some of these results are doubtful; see the notes after them.", "values": {"sites": {"C1": {"Vzz_1e21_V_per_m2": 3.58, "asymmetry": 0.21}, "C2": {"Vzz_1e21_V_per_m2": 0.96, "asymmetry": 0.34}, "C3": {"Vzz_1e21_V_per_m2": 3.19, "asymmetry": 0.35}, "C4": {"Vzz_1e21_V_per_m2": -2.94, "asymmetry": 0.62}, "C5": {"Vzz_1e21_V_per_m2": 1.6, "asymmetry": 0.28}, "C6": {"Vzz_1e21_V_per_m2": 2.99, "asymmetry": 0.37}, "C7": {"Vzz_1e21_V_per_m2": 3.37, "asymmetry": 0.33}, "C8": {"Vzz_1e21_V_per_m2": 0.91, "asymmetry": 0.58}, "C9": {"Vzz_1e21_V_per_m2": -2.63, "asymmetry": 0.92}, "C10": {"Vzz_1e21_V_per_m2": 3.99, "asymmetry": 0.6}, "C11": {"Vzz_1e21_V_per_m2": 1.26, "asymmetry": 0.95}, "C12": {"Vzz_1e21_V_per_m2": 4.07, "asymmetry": 0.7}, "C13": {"Vzz_1e21_V_per_m2": -0.94, "asymmetry": 0.96}, "H1": {"Vzz_1e21_V_per_m2": 2.78, "asymmetry": 0.08, "isotope": "2H", "quadrupole_coupling_size_MHz": 0.192, "highest_NQR_line_MHz": 0.148}, "H2": {"Vzz_1e21_V_per_m2": 2.81, "asymmetry": 0.05, "isotope": "2H", "quadrupole_coupling_size_MHz": 0.194, "highest_NQR_line_MHz": 0.148}, "H3": {"Vzz_1e21_V_per_m2": 2.7, "asymmetry": 0.03, "isotope": "2H", "quadrupole_coupling_size_MHz": 0.186, "highest_NQR_line_MHz": 0.141}, "H4": {"Vzz_1e21_V_per_m2": 2.77, "asymmetry": 0.04, "isotope": "2H", "quadrupole_coupling_size_MHz": 0.191, "highest_NQR_line_MHz": 0.145}, "H5": {"Vzz_1e21_V_per_m2": 2.8, "asymmetry": 0.04, "isotope": "2H", "quadrupole_coupling_size_MHz": 0.194, "highest_NQR_line_MHz": 0.147}, "H6": {"Vzz_1e21_V_per_m2": 2.86, "asymmetry": 0.03, "isotope": "2H", "quadrupole_coupling_size_MHz": 0.198, "highest_NQR_line_MHz": 0.15}, "H7": {"Vzz_1e21_V_per_m2": 2.65, "asymmetry": 0.05, "isotope": "2H", "quadrupole_coupling_size_MHz": 0.183, "highest_NQR_line_MHz": 0.14}, "H8": {"Vzz_1e21_V_per_m2": 2.73, "asymmetry": 0.04, "isotope": "2H", "quadrupole_coupling_size_MHz": 0.189, "highest_NQR_line_MHz": 0.143}, "H9": {"Vzz_1e21_V_per_m2": 2.7, "asymmetry": 0.03, "isotope": "2H", "quadrupole_coupling_size_MHz": 0.186, "highest_NQR_line_MHz": 0.141}, "H10": {"Vzz_1e21_V_per_m2": 2.64, "asymmetry": 0.03, "isotope": "2H", "quadrupole_coupling_size_MHz": 0.183, "highest_NQR_line_MHz": 0.138}, "H11": {"Vzz_1e21_V_per_m2": 2.81, "asymmetry": 0.04, "isotope": "2H", "quadrupole_coupling_size_MHz": 0.194, "highest_NQR_line_MHz": 0.147}, "H12": {"Vzz_1e21_V_per_m2": 2.85, "asymmetry": 0.17, "isotope": "2H", "quadrupole_coupling_size_MHz": 0.197, "highest_NQR_line_MHz": 0.156}, "H13": {"Vzz_1e21_V_per_m2": 2.72, "asymmetry": 0.04, "isotope": "2H", "quadrupole_coupling_size_MHz": 0.188, "highest_NQR_line_MHz": 0.143}, "O1": {"Vzz_1e21_V_per_m2": -22.3, "asymmetry": 0.64, "isotope": "17O", "quadrupole_coupling_size_MHz": 13.8, "highest_NQR_line_MHz": 3.88}, "O2": {"Vzz_1e21_V_per_m2": -22.5, "asymmetry": 0.63, "isotope": "17O", "quadrupole_coupling_size_MHz": 13.9, "highest_NQR_line_MHz": 3.91}, "O3": {"Vzz_1e21_V_per_m2": -16.3, "asymmetry": 0.03, "isotope": "17O", "quadrupole_coupling_size_MHz": 10.1, "highest_NQR_line_MHz": 3.02}, "O4": {"Vzz_1e21_V_per_m2": -15.0, "asymmetry": 0.14, "isotope": "17O", "quadrupole_coupling_size_MHz": 9.31, "highest_NQR_line_MHz": 2.78}, "O5": {"Vzz_1e21_V_per_m2": -22.1, "asymmetry": 0.64, "isotope": "17O", "quadrupole_coupling_size_MHz": 13.7, "highest_NQR_line_MHz": 3.84}, "O6": {"Vzz_1e21_V_per_m2": -22.4, "asymmetry": 0.6, "isotope": "17O", "quadrupole_coupling_size_MHz": 13.9, "highest_NQR_line_MHz": 3.92}, "N1": {"Vzz_1e21_V_per_m2": -2.2, "asymmetry": 0.06, "Vzz_axis": "at 62° to its shortest bond (to O)", "isotope": "14N", "quadrupole_coupling_size_MHz": 1.09, "highest_NQR_line_MHz": 0.83}, "N2": {"Vzz_1e21_V_per_m2": -2.32, "asymmetry": 0.21, "Vzz_axis": "at 62° to its shortest bond (to O)", "isotope": "14N", "quadrupole_coupling_size_MHz": 1.14, "highest_NQR_line_MHz": 0.918}, "N3": {"Vzz_1e21_V_per_m2": -5.52, "asymmetry": 0.4, "Vzz_axis": "at 86° to the line to its nearest atom, an H", "isotope": "14N", "quadrupole_coupling_size_MHz": 2.73, "highest_NQR_line_MHz": 2.32}}}, "structure": {"cell": {"a": 8.414, "b": 8.625, "c": 10.284, "alpha": 113.36, "beta": 110.14, "gamma": 91.18}, "sites": [["C", "2i", 0.0068, 0.411, 0.1144], ["C", "2i", 0.0161, 0.7539, 0.57], ["C", "2i", 0.051, 0.4644, 0.7867], ["C", "2i", 0.0884, 0.7542, 0.9679], ["C", "2i", 0.1198, 0.1991, 0.5433], ["C", "2i", 0.2037, 0.4979, 0.7686], ["C", "2i", 0.2315, 0.7992, 0.9448], ["C", "2i", 0.269, 0.3482, 0.6737], ["C", "2i", 0.2883, 0.6702, 0.8488], ["C", "2i", 0.3654, 0.4011, 0.5929], ["C", "2i", 0.3857, 0.2798, 0.7843], ["C", "2i", 0.4222, 0.7842, 0.3623], ["C", "2i", 0.4797, 0.1479, 0.7064], ["H", "2i", 0.0257, 0.6633, 0.2771], ["H", "2i", 0.0396, 0.2896, 0.3664], ["H", "2i", 0.0616, 0.1434, 0.5989], ["H", "2i", 0.0799, 0.6542, 0.5152], ["H", "2i", 0.1145, 0.8676, 0.6534], ["H", "2i", 0.1237, 0.4407, 0.1004], ["H", "2i", 0.1775, 0.0986, 0.4803], ["H", "2i", 0.3005, 0.9304, 1.0037], ["H", "2i", 0.3059, 0.2232, 0.8241], ["H", "2i", 0.3888, 0.0324, 0.6141], ["H", "2i", 0.4302, 0.8946, 0.2153], ["H", "2i", 0.431, 0.6279, 0.4726], ["H", "2i", 0.4793, 0.3872, 0.8843], ["O", "2i", 0.0831, 0.158, 0.8932], ["O", "2i", 0.133, 0.0272, 0.1572], ["O", "2i", 0.2849, 0.8224, 0.3681], ["O", "2i", 0.3199, 0.5035, 0.5385], ["O", "2i", 0.4386, 0.3591, 0.1489], ["O", "2i", 0.4638, 0.8657, 0.8343], ["N", "2i", 0.042, 0.8843, 0.0853], ["N", "2i", 0.4493, 0.729, 0.8427], ["N", "2i", 0.5032, 0.3246, 0.5755]], "relaxed_in": "r²SCAN+rVV10", "starting_structure": "a measured one from the Crystallography Open Database"}, "ground_state": {"method": "r²SCAN+rVV10", "program": "dft", "energy_above_hull_meV_per_atom": 383, "magnetic_order": "none"}, "notes_on_the_results": {"notes": ["By Löwdin's projections, N1's p orbital along the axis of Vzz holds 1.13 electrons, and the two across it 1.06 each on average; N2's p orbital along the axis of Vzz holds 1.13 electrons, and the two across it 1.06 each on average; N3's p orbital along the axis of Vzz holds 1.54 electrons, and the two across it 1.25 each on average. These counts move charge from anions to cations, so they compare only between sites with like neighbours, and to about 0.03 electron. In our tests such counts followed large changes of a gradient, but not always those of about 10%.", "Where the asymmetry is near 1, Vzz's sign and axis say little.", "The remaining notes are on the crystal's structure and ground state.", "Its volume ends 7% smaller than in the measured structure from which it began. The calculation leaves out thermal and zero-point expansion."]}, "run_times": {"this_property": ["r²SCAN+rVV10 single point with electric field gradients (70 atoms, 80 k-points): 41 s on 16 vCPUs (AMD EPYC).", "r²SCAN+rVV10 single point (70 atoms, 80 k-points): 62 s on 16 vCPUs (AMD EPYC).", "Together these used 27 vCPU-minutes."]}}